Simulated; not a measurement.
{"formula": "Ti2MnCo3", "space_group": "Cmmm", "property": "magnetocrystalline anisotropy and orbital moments", "method": {"name": "r²SCAN with spin–orbit coupling, in the projected form, by second variation, summed by tetrahedra", "program": "dft", "known_error": "On 20 ferromagnetic metals in our tests, given their measured structures and orders, it had the measured easy direction for 16 and the anisotropy constant within a factor of two for 10, but another order can reverse its sign. r²SCAN has no unique form for spins that can tilt. On 60 random magnets with small cells, in the DFT code but with smearing, older PAW data and coarser k-meshes, the spin–orbit part in its multicollinear form, which we trust less, differed from the projected form's by a median of 21%, and had the other sign for 6. In the projected form, second variation came within 10% of self-consistent runs for 56 of the 58 of those that had both."}, "notes": ["The anisotropy field is 2K/M, the magnetic hardness is √(K/μ₀M²), and the bound on the energy product is for a coercivity as large as that field.", "The anisotropy is for 0 K, and includes the dipolar energy. We haven't tested the orbital moments against measurements.", "An element's sites are numbered as they come in the structure.", "The remaining notes are on the crystal's structure and ground state.", "r²SCAN puts the magnetic metals Cr, Fe and Co too low in energy beside many of their compounds, so one that has been made can seem unstable, most of all where that element is among its competing phases.", "r²SCAN can give a metal moments that are too large, or that the real one lacks, and can choose the wrong order."], "structure": {"cell": {"a": 4.137, "b": 12.427, "c": 2.987}, "sites": [["Ti", "4i", 0, 0.3368, 0], ["Mn", "2a", 0, 0, 0], ["Co", "2c", 0.5, 0, 0.5], ["Co", "4j", 0, 0.1685, 0.5]], "relaxed_in": "r²SCAN", "starting_structure": "a calculated one from the Alexandria database"}, "values": {"anisotropy_constant_MJ_per_m3": 0.33, "anisotropy_energy_meV_per_magnetic_atom": 0.039, "easy_axis": "c", "hard_axis": "b", "direction_is_clear_of_the_k_point_error": true, "anisotropy_field_T": 0.92, "magnetic_hardness_parameter": 0.71, "bound_on_the_energy_product_kJ_per_m3": 161, "spin_magnetisation_T": 0.9, "orbital_moments_μB": {"spins along c": {"Ti": -0.014, "Mn": 0.014, "Co1": 0.042, "Co2": 0.042}, "spins along a": {"Ti": -0.013, "Mn": 0.013, "Co1": 0.042, "Co2": 0.043}}}, "ground_state": {"method": "r²SCAN", "program": "dft", "energy_above_hull_meV_per_atom": 6, "magnetic_order": "ferromagnetic"}, "notes_on_the_results": {"notes": ["Spin–orbit coupling is added to the collinear state by second variation. In r²SCAN the spin moments within atomic spheres are Ti −0.44, Mn 3.48, Co1 1.39, Co2 1.37 μB. The magnetic atoms are taken to be those of Mn, Co1 and Co2.", "The easiest direction is c. Spins along a cost 0.0394 meV per magnetic atom more, and along b, the hardest, 0.0436. The barrier between the first two is K = 0.329 MJ/m³, to within about 0.004 from the k-points and how they are summed.", "In meV per magnetic atom, the energy along a less that along c is made of +0.0220 from spin–orbit coupling in second variation with smearing, +0.0003 from removing the smearing and +0.0172 from the dipolar fields between the atoms (without a sample's shape). Half the change in each element's spin–orbit energy is Ti +0.0000, Mn +0.0093, Co +0.0123. That splits what two elements cause together equally between them, and would add up to the first part if second order were exact.", "Orbital moments are means over a site's atoms, projected on orthogonalised (Löwdin) atomic orbitals, in second variation, and positive where parallel to the atom's spin.", "The dipolar part is summed over the spin density of the run without spin–orbit coupling. It leaves out each atom's field on itself, taking an atom to be all the points that lie nearest to it. With touching spheres as the atoms, it would be +0.0174 meV per magnetic atom, in place of +0.0172.", "In its projected form, r²SCAN sees the spin density only along the direction that is being tested, so a tilt of the spins away from that direction has no exchange field.", "The finest k-mesh has 3,888 points. The directions' energies are summed on it by tetrahedra, which have no smearing but converge more slowly with the k-mesh. The density, the spin and orbital moments and the elements' shares have a Gaussian smearing of 0.1 eV. The PAW data and the cutoff, of 561 eV, are the defaults of the DFT code.", "The remaining notes are on the crystal's structure and ground state.", "The crystal lies 6 meV per atom above another structure of this formula, one built by analogy with a form of Ti₂Co₃Ga, in space group P-3m1."]}, "run_times": {"this_property": ["r²SCAN single point (6 atoms, 486 k-points, spin-polarised): 18 s on 4 vCPUs (Intel Xeon).", "NumPy and SciPy, dipolar sum over the spin density: 3 s on 4 vCPUs (Intel Xeon).", "r²SCAN single point with force-theorem magnetic anisotropy, continued from the converged state (6 atoms, 486 k-points, 3,888-point k-mesh for the non-self-consistent bands, spin-polarised): 2.7 min on 4 vCPUs (Intel Xeon).", "Together these used 12 vCPU-minutes."]}}